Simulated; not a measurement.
{"formula": "Er3Pt4", "space_group": "R-3", "property": "relaxed structure and formation energy", "method": {"name": "r²SCAN", "program": "our DFT code", "known_error": "On compounds of trivalent lanthanides with 4f in the core in our tests, it missed measured volumes by 1.5% and five formation enthalpies by 0.1 eV per atom on average. Its competing phases and elements may have used one too. Put on one zero, their energies agreed within 0.13 meV per atom in nine of ten, but about one magnetic run in fifty ended in another state."}, "notes": ["A learned potential took the relaxation's first steps, and DFT finished it. No distortion of lower symmetry was looked for, except any that an order of spins or orbitals brings, so the crystal may be unstable against one.", "The values with spin–orbit coupling rest on a further run, with no atom moved. All the others leave it out. In our tests on six compounds, our DFT code and VASP differed by 0.01 eV per atom on average in the coupling's effect on the formation energy. The coupling's change in the states at the Fermi level is from a coarse mesh of k-points, which in our tests left it up to 0.06 per eV per atom off.", "The hull is built from a list of measured and predicted phases of these elements, in the same method. Most of those were relaxed by a learned potential and then loosely by DFT, which in a few left the potential's cell as it was.", "The states at the Fermi level are averaged over about 0.1 eV.", "A label such as Pt1 counts that element's sites, in the structure's order.", "The formation energy is relative to hcp Er (taken without spin, though weak 5d moments would lower it by about 20 meV per atom) and fcc Pt.", "Our list of phases has no other structure of this formula, so none was compared.", "Er is calculated as trivalent, with its 4f electrons held in the core, so their moment and levels are left out. Its PAW file is pslibrary's, regenerated with an added f projector that was set by agreement with VASP.", "Holding 4f in the core leaves false steps in formation energy from one lanthanide to the next. The energy above the hull mostly cancels these steps. A frozen 4f shell overstates the lanthanides' contraction. In our r²SCAN tests against measured cells, insulators' volumes were typically 2% too large with Pr or Nd and 1 to 2% too small with Dy to Tm, against 0.5% too large with Y, La or Lu.", "Its values with spin–orbit coupling are our DFT code's without it, plus the changes that VASP finds in r²SCAN, since our DFT code can't add it with our PAW files that hold 4f electrons in the core."], "values": {"formation_energy_eV_per_atom": -1.381, "energy_above_hull_meV_per_atom": 0, "band_gap_eV": 0.0, "states_at_fermi_level_per_eV_per_atom": 0.33, "unenhanced_sommerfeld_coefficient_mJ_per_K2_per_mol_of_atoms": 0.77, "density_g_per_cm3": 15.39, "volume_Å3_per_atom": 19.76, "magnetic_order_without_4f_moments": "none", "formation_energy_with_spin_orbit_eV_per_atom": -1.352, "band_gap_with_spin_orbit_eV": 0.0, "states_at_fermi_level_with_spin_orbit_per_eV_per_atom": 0.35, "dimensions_of_bonding": 3, "is_polar": false, "nearest_neighbours_Å": {"Er–Pt": 2.82, "Pt–Pt": 2.83}, "neighbours": {"Er": "9 Pt at 2.82 to 3.27 Å and 3 Er (1 at 3.40 and 2 at 3.68 Å)", "Pt1": "2 Pt at 2.83 Å and 6 Er at 2.84 Å", "Pt2": "8 Pt (2 at 2.83 and 6 at 3.47 Å) and 6 Er at 2.91 Å", "Pt3": "7 Er at 2.82 to 3.27 Å and 4 Pt (1 at 2.88, 2 at 2.93 and 1 at 3.47 Å)"}, "lowest_mixture_of_other_formulas": [{"formula": "Er3Pt5", "space_group": "Cmcm", "share_of_atoms": 0.571, "formation_energy_eV_per_atom": -1.322, "structure_is_from": "Alexandria"}, {"formula": "ErPt", "space_group": "Pnma", "share_of_atoms": 0.429, "formation_energy_eV_per_atom": -1.438, "structure_is_from": "the Materials Project"}], "energy_above_that_mixture_meV_per_atom": -10}, "structure": {"cell": {"a": 13.01, "c": 5.661}, "sites": [["Er", "18f", 0.0419, 0.2101, 0.2374], ["Pt", "3a", 0, 0, 0], ["Pt", "3b", 0, 0, 0.5], ["Pt", "18f", 0.0526, 0.2713, 0.72]], "relaxed_in": "r²SCAN", "before_relaxation": {"source": "a calculated one from the Materials Project", "space_group": "R-3", "cell": {"a": 13.022, "c": 5.67}, "sites": [["Er", "18f", 0.0419, 0.2099, 0.2373], ["Pt", "3a", 0, 0, 0], ["Pt", "3b", 0, 0, 0.5], ["Pt", "18f", 0.0528, 0.2715, 0.7193]]}}, "notes_on_the_results": {"notes": ["The relaxed crystal is itself among the listed phases, one from the Materials Project, and the Materials Project or the COD lists a sample in its space group.", "No lower state came from starting with parallel spins."]}, "run_times": {"relaxation_and_ground_state": ["The learned potential PET-OMat, first guess at the structure, which DFT may not use (14 atoms): 9 s on 4 vCPUs (AMD EPYC).", "Our DFT code, r²SCAN single point, 2 runs (14 atoms): 14 s (135 k-points, light settings) and 21 s (36 k-points, spin-polarised) on 4 vCPUs (AMD EPYC).", "Our DFT code, r²SCAN single point, 3 runs (14 atoms): from 10 s to 15 s (both of those: 135 k-points, spin-polarised, light settings) on 16 vCPUs (AMD EPYC), summing to 39 s.", "Our DFT code, r²SCAN relaxation (14 atoms, 135 k-points, 5 steps): 12 s on 16 vCPUs (AMD EPYC).", "Our DFT code, r²SCAN single point with band energies (14 atoms, 175 k-points, bands at 156 k-points): 17 s on 16 vCPUs (AMD EPYC)."]}}